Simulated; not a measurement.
{"formula": "La5Bi3", "space_group": "P6_3/mcm", "property": "surface energy and work function", "of": {"face": "(0 0 0 1)", "termination": "half a plane of La, with La3Bi3 at 1.67 Å beneath it as cut"}, "method": {"name": "r²SCAN+rVV10 on a slab", "program": "dft", "known_error": "In our r²SCAN tests on four faces of Fe and Ni, work functions were 0.25 to 1.0 eV too low, and Fe's mean surface energy matched measurement; other magnets' are untested."}, "notes": ["Those differ slightly, which adds to the error of any difference between the runs, and can by itself fail a check.", "The slab was started in the crystal's magnetic order, and no other was tried at the face.", "The surface stress is rough: in our test on one face of a metal, it went from 0.8 to 1.9 N/m with the mesh and the thickness.", "The cut leaves half of one plane on each side, and a face that ends in a whole plane can have very different values.", "The cut breaks 17.2 La–La (3.35 to 4.15 Å) and 14.8 La–Bi (3.45 to 3.59 Å) bonds per nm², for the two new faces together.", "The slab is bare and stoichiometric. A learned potential (PET-OMat) chose its cut and starting positions, from which r²SCAN+rVV10 relaxed it. A reconstruction may have been missed, and no other thickness was tried.", "The values leave out spin–orbit coupling."], "caution": "The crystal's structure or ground state is in some doubt; see the notes after the results.", "values": {"surface_energy_J_per_m2": 0.88, "work_function_eV": 2.5, "tensile_surface_stress_averaged_over_directions_N_per_m": 0.9, "outer_atoms_move_out_from_slab_middle_A": {"La": -0.07}}, "structure": {"cell": {"a": 9.688, "c": 6.7}, "sites": [["La", "4d", "1/3", "2/3", 0], ["La", "6g", 0.2522, 0, 0.25], ["Bi", "6g", 0.6156, 0, 0.25]], "relaxed_in": "r²SCAN+rVV10", "starting_structure": "a calculated one from the Materials Project", "slab": {"atoms": 32, "thickness_A": 13.4, "surface_cell": {"a": 9.69, "b": 9.69, "gamma": 120.0}}}, "ground_state": {"method": "r²SCAN+rVV10", "program": "dft", "energy_above_hull_meV_per_atom": 12, "magnetic_order": "ferromagnetic", "kind_of_order_is_decided_in_this_method": false}, "notes_on_the_results": {"notes": ["Another cut of this face gives 0.88 J/m², as the mean of its two sides.", "The remaining notes are on the crystal's structure and ground state.", "Learned potentials relaxed some other structures of this formula and put them higher, and DFT didn't calculate them, so one may still be lower.", "The magnetic order is undecided, since the lowest states are too close to rank with confidence. DFT often gives a metal weak moments that the real one lacks, so this one's may not be real."]}, "run_times": {"this_property": ["The learned potential PET-OMat, first guess at the structure, which DFT may not use (16 atoms): 13 s on 4 vCPUs (AMD EPYC).", "The learned potential PET-OMat, screening and relaxations of candidate slabs, 3 runs (at most 96 atoms): from 32 s (1 face) to 3.4 min (11 faces) on 16 vCPUs (AMD EPYC), summing to 4.7 min.", "r²SCAN+rVV10 relaxation in a fixed cell, 4 runs (32 atoms, spin-polarised, cell with vacuum): from 1.7 min to 9.2 min (both of those: 16 k-points, 5 steps) on 16 vCPUs (AMD EPYC), summing to 20 min.", "r²SCAN+rVV10 single point, 6 runs (spin-polarised): from 80 s (16 atoms, 360 k-points) to 7.8 min (32 atoms, 54 k-points, cell with vacuum) on 16 vCPUs (AMD EPYC), summing to 23 min.", "r²SCAN+rVV10 single point (16 atoms, 432 k-points, spin-polarised): 7 s on one H100 GPU.", "r²SCAN+rVV10 relaxation in a fixed cell (32 atoms, 16 k-points, spin-polarised, cell with vacuum, 4 steps): 13 min on 16 vCPUs (AMD EPYC).", "r²SCAN+rVV10 single point (32 atoms, 30 k-points, spin-polarised, cell with vacuum): 41 min on 16 vCPUs (AMD EPYC).", "Together these used 27 vCPU-hours and 7 s of an H100.", "These runs were for 5 cuts of its faces together."]}}